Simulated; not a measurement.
{"formula": "La4Au5Ge2", "space_group": "P2/m", "property": "Mössbauer parameters", "of": {"nucleus": "197Au"}, "method": {"name": "r²SCAN", "program": "dft", "known_error": "Those of linear gold(I) were 11 to 38% too small, and those of square-planar gold(III) up to 1.9 mm/s off, most of all where the measured one is near zero."}, "notes": ["Spin–orbit coupling is left out, which can move the gradients at and beside Au. In our tests it moved some heavy elements' by next to nothing, and Bi's in Bi₂Se₃ by over half.", "The line was fitted to shifts from −1.47 to +2.45 mm/s, so one outside that range may be further off."], "structure": {"cell": {"a": 7.645, "b": 4.111, "c": 8.761, "beta": 92.4}, "sites": [["La", "2m", 0.2427, 0, 0.3816], ["La", "2m", 0.2773, 0, 0.8604], ["Au", "1b", 0, 0.5, 0], ["Au", "2n", 0.0812, 0.5, 0.6453], ["Au", "2n", 0.3654, 0.5, 0.118], ["Ge", "2n", 0.4367, 0.5, 0.6263]], "relaxed_in": "r²SCAN", "starting_structure": "a calculated one from the Alexandria database"}, "values": {"sites": {"Au1": {"isomer_shift_mm_per_s": null, "quadrupole_splitting_mm_per_s": 4.45, "Vzz_1e21_V_per_m2": 39.0, "asymmetry": 0.69, "Vzz_axis": "along b"}, "Au2": {"isomer_shift_mm_per_s": null, "quadrupole_splitting_mm_per_s": 3.12, "Vzz_1e21_V_per_m2": 28.6, "asymmetry": 0.43, "Vzz_axis": "along b"}, "Au3": {"isomer_shift_mm_per_s": null, "quadrupole_splitting_mm_per_s": 3.45, "Vzz_1e21_V_per_m2": 31.1, "asymmetry": 0.52, "Vzz_axis": "along b"}}}, "ground_state": {"method": "r²SCAN", "program": "dft", "energy_above_hull_meV_per_atom": 98, "magnetic_order": "none"}, "notes_on_the_results": {"notes": ["The parameters are for atoms at rest. Velocities are for the γ ray of 77.3 keV. The splitting has the sign of eQVzz, for the ground level's tabulated quadrupole moment Q of +547 mb (Stone, IAEA, INDC(NDS)-0833, 2021). A site's number counts its element's sites in the structure's order.", "At Au1 the isomer shift comes out as +4.42 mm/s.", "At Au2 the isomer shift comes out as +6.01 mm/s.", "At Au3 the isomer shift comes out as +5.46 mm/s.", "By Löwdin's projections in the DFT code, Au1's d orbitals hold 9.68 electrons, and dxy + dx²−y² − (dxz + dyz)/2 − dz² is 0.00, with z along the axis of Vzz; Au2's d orbitals hold 9.60 electrons, and dxy + dx²−y² − (dxz + dyz)/2 − dz² is 0.00, with z along the axis of Vzz; Au3's d orbitals hold 9.60 electrons, and dxy + dx²−y² − (dxz + dyz)/2 − dz² is 0.00, with z along the axis of Vzz. These counts move charge from anions to cations, so they compare only between sites with like neighbours, and to about 0.03 electron. A positive imbalance makes Vzz more positive, but uneven p orbitals, which aren't counted, often outweigh it.", "The isomer shift is against a source in Pt, from the density at the nucleus by a straight line that is fitted to the measured shifts of 12 sites. It misses those by nearly a fifth of their range, so the shift isn't given as a value."]}, "run_times": {"this_property": ["r²SCAN single point with electric field gradients (11 atoms, 660 k-points): 6.4 min on 4 vCPUs (Intel Xeon).", "r²SCAN single point with electric field gradients on a coarser k-mesh as a check (11 atoms, 320 k-points): 52 s on 4 vCPUs (Intel Xeon).", "r²SCAN single point (11 atoms, 320 k-points): 33 s on 16 vCPUs (Intel Xeon).", "Together these used 38 vCPU-minutes."]}}